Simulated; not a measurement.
{"formula": "Cu3NbSe4", "space_group": "P-43m", "property": "surface energy and band edges", "of": {"face": "(1 1 0)", "termination": "half a plane of Cu2Se2, with CuNbSe2 at 2.00 Å beneath it as cut"}, "method": {"name": "r²SCAN on a slab, with HSE06 for the band edges that are marked so", "program": "dft", "known_error": "In our tests on ten faces, ionisation energies were on average 0.4 eV off in HSE06 and 0.8 in r²SCAN, and up to 1.1 and 1.7 too low (MgO), and seven faces' affinities 0.3 and 0.4 eV off on average, and up to 0.9 and 1.2; the surface energy is untested."}, "notes": ["The cut leaves half of one plane on each side, and a face that ends in a whole plane can have very different values.", "The cut breaks 8.8 Cu–Se (2.45 Å) bonds per nm², besides 4.4 Cu–Nb (2.83 Å) contacts, for the two new faces together.", "The slab is bare and stoichiometric. A learned potential (PET-OMat) chose its cut and starting positions, from which r²SCAN relaxed it, with its middle held. A reconstruction may have been missed.", "The remaining notes are on the crystal's structure and ground state.", "r²SCAN puts Cu's and Ag's filled d levels too high, so such a compound's gap is typically 0.6 to 1.1 eV too narrow, and can close."], "structure": {"cell": {"a": 5.663}, "sites": [["Cu", "3c", 0, 0.5, 0.5], ["Nb", "1b", 0.5, 0.5, 0.5], ["Se", "4e", 0.2505, 0.2505, 0.2505]], "relaxed_in": "r²SCAN", "starting_structure": "a calculated one from the Materials Project", "slab": {"atoms": 40, "thickness_A": 20.0, "surface_cell": {"a": 5.66, "b": 8.01, "gamma": 90.0}}}, "values": {"surface_energy_J_per_m2": 0.61, "ionisation_energy_eV": 4.85, "electron_affinity_eV": 3.32, "ionisation_energy_hse06_eV": 5.29, "electron_affinity_hse06_eV": 3.09, "gap_at_face_eV": 1.54, "tensile_surface_stress_averaged_over_directions_N_per_m": 0.1, "outer_atoms_move_out_from_slab_middle_A": {"Cu": -0.36, "Se": 0.02}}, "ground_state": {"method": "r²SCAN", "program": "dft", "energy_above_hull_meV_per_atom": 0, "magnetic_order": "none"}, "run_times": {"this_property": ["The learned potential PET-OMat, first guess at the structure, which DFT may not use (8 atoms): 7 s on 4 vCPUs (Intel Xeon).", "The learned potential PET-OMat, screening and relaxations of candidate slabs, 3 runs (at most 128 atoms): from 54 s (1 face) to 3.0 min (8 faces) on 16 vCPUs, summing to 5.2 min.", "r²SCAN relaxation in a fixed cell (48 atoms, 4 k-points, cell with vacuum, 4 steps): 89 s on 4 vCPUs (Intel Xeon 6975P-C).", "r²SCAN single point (48 atoms, 9 k-points, cell with vacuum): 23 s on 16 vCPUs (AMD EPYC).", "r²SCAN single point, 3 runs: from 12 s (8 atoms, 72 k-points) to 82 s (8 atoms, 980 k-points) on 4 vCPUs (Intel Xeon), summing to 1.8 min.", "r²SCAN relaxation in a fixed cell, 6 runs (cell with vacuum): from 16 s (24 atoms, 6 k-points, 4 steps) to 57 s (48 atoms, 25 k-points, 5 steps) on 16 vCPUs (AMD EPYC), summing to 3.0 min.", "r²SCAN single point, 6 runs (cell with vacuum): from 28 s (40 atoms, 12 k-points) to 75 s (48 atoms, 49 k-points) on 16 vCPUs (AMD EPYC), summing to 4.3 min.", "r²SCAN single point, 5 runs: from 10 s (8 atoms, 72 k-points) to 61 s (24 atoms, 12 k-points, cell with vacuum) on 4 vCPUs (AMD EPYC), summing to 2.9 min.", "r²SCAN single point with band energies, 3 runs (cell with vacuum): from 59 s (64 atoms, 9 k-points, bands at 10 k-points) to 87 s (40 atoms, 12 k-points, bands at 29 k-points) on 16 vCPUs (AMD EPYC), summing to 3.8 min.", "r²SCAN single point with band energies (8 atoms, 54 k-points, bands at 1 k-point): 6 s on 4 vCPUs (AMD EPYC).", "HSE06 single point with band energies (8 atoms, 54 k-points, bands at 2 k-points): 17 s on 16 vCPUs (AMD EPYC).", "HSE06 single point, 3 runs (cell with vacuum): from 68 s (24 atoms, 6 k-points) to 2.2 min (32 atoms, 9 k-points) on 16 vCPUs (AMD EPYC), summing to 5.3 min.", "Together these used 6.4 vCPU-hours.", "These runs were for 3 cuts of its faces together."]}}